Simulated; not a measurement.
{"formula": "VPd6Cu5", "space_group": "Cmmm", "property": "electric field gradients and quadrupole couplings", "method": {"name": "r²SCAN", "program": "our DFT code", "known_error": "In our tests on 74 crystals, none a known magnet or with a U, 83 quadrupole couplings lay typically 10% from the measured ones, but small ones can be far off, and in four salts with nearly degenerate d orbitals Fe's Mössbauer splittings were mostly 1.6 to 3 times too large."}, "notes": ["The gradients are for atoms at rest. Vzz is the tensor's principal value of largest size. A coupling is the size of eQVzz/h, for the isotope's tabulated quadrupole moment Q (Stone, IAEA, INDC(NDS)-0833, 2021). A site's number counts its element's sites in the structure's order.", "The gradients are those of the magnetic state, whose order, uneven filling of the orbitals or slight distortion can give a site a gradient or an asymmetry that the structure's symmetry forbids. Where it makes a site's atoms differ, the largest is given. An NQR line leaves out the hyperfine field of that order, which would split it.", "The remaining notes are on the crystal's structure and ground state.", "r²SCAN can give a metal moments that are too large, or that the real one lacks, and can choose the wrong order."], "caution": "Some of these results are doubtful; see the notes after them.", "structure": {"cell": {"a": 3.985, "b": 11.954, "c": 6.762}, "sites": [["V", "2a", 0, 0, 0], ["Pd", "4l", 0, 0.5, 0.2472], ["Pd", "8n", 0, 0.1663, 0.2506], ["Cu", "2d", 0, 0, 0.5], ["Cu", "4i", 0, 0.332, 0], ["Cu", "4j", 0, 0.3349, 0.5]], "relaxed_in": "r²SCAN", "starting_structure": "a calculated one from the Alexandria database"}, "values": {"sites": {"V": {"Vzz_1e21_V_per_m2": -1.19, "asymmetry": 0.7, "isotope": "51V", "quadrupole_coupling_size_MHz": 1.5, "highest_NQR_line_MHz": 0.304}, "Pd1": {"Vzz_1e21_V_per_m2": -6.24, "asymmetry": 0.32, "isotope": "105Pd", "quadrupole_coupling_size_MHz": 99.6, "highest_NQR_line_MHz": 29.3}, "Pd2": {"Vzz_1e21_V_per_m2": 5.39, "asymmetry": 0.44, "isotope": "105Pd", "quadrupole_coupling_size_MHz": 86.1, "highest_NQR_line_MHz": 25.0}, "Cu1": {"Vzz_1e21_V_per_m2": -0.69, "asymmetry": 0.81, "Vzz_axis": "along b", "isotope": "63Cu", "quadrupole_coupling_size_MHz": 3.67, "highest_NQR_line_MHz": 2.02}, "Cu2": {"Vzz_1e21_V_per_m2": -1.65, "asymmetry": 0.2, "Vzz_axis": "along c", "isotope": "63Cu", "quadrupole_coupling_size_MHz": 8.78, "highest_NQR_line_MHz": 4.42}, "Cu3": {"Vzz_1e21_V_per_m2": 0.7, "asymmetry": 0.95, "Vzz_axis": "along b", "isotope": "63Cu", "quadrupole_coupling_size_MHz": 3.74, "highest_NQR_line_MHz": 2.13}}}, "ground_state": {"method": "r²SCAN", "program": "our DFT code", "energy_above_hull_meV_per_atom": 0, "magnetic_order": "antiferromagnetic"}, "notes_on_the_results": {"notes": ["By Löwdin's projections, Cu1's d orbitals hold 9.78 electrons, and dxy + dx²−y² − (dxz + dyz)/2 − dz² is 0.00, with z along the axis of Vzz; Cu2's d orbitals hold 9.75 electrons, and dxy + dx²−y² − (dxz + dyz)/2 − dz² is −0.02, with z along the axis of Vzz; Cu3's d orbitals hold 9.78 electrons, and dxy + dx²−y² − (dxz + dyz)/2 − dz² is −0.01, with z along the axis of Vzz. These counts move charge from anions to cations, so they compare only between sites with like neighbours, and to about 0.03 electron. A positive imbalance makes Vzz more positive, but uneven p orbitals, which aren't counted, often outweigh it.", "The gradient at Pd1 and Pd2 is what is left of large parts that cancel. In our repeats of gradients over 0.3 × 10²¹ V/m² that passed our other checks, our DFT code's and VASP's sizes differed by over a quarter at 3 of 36 sites of Pd and 12 of 55 of Pt.", "At V, Pd1 and Pd2, a coarser mesh of k-points may change the gradient by up to a quarter, or by 0.04 × 10²¹ V/m² where it is small.", "Where the asymmetry is near 1, Vzz's sign and axis say little."]}, "run_times": {"this_property": ["Our DFT code, r²SCAN single point with electric field gradients, 2 runs (24 atoms, spin-polarised): 2.3 min (270 k-points) and 5.0 min (576 k-points) on 16 vCPUs.", "Our DFT code, r²SCAN single point (24 atoms, 270 k-points, spin-polarised): 2.5 min on 16 vCPUs (AMD EPYC).", "Together these used 2.6 vCPU-hours."]}}